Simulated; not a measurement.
{"formula": "Fe2PtGa", "space_group": "P4/mmm", "property": "optical response and colour of a metal", "method": {"name": "r²SCAN", "program": "dft", "known_error": "In our tests on 21 metals, its reflectance near 633 nm missed the measured one by 4 percentage points in the median, but by 19 to 28 in copper, TiN and AuAl₂, and in an earlier test by 38 in VN."}, "notes": ["The spectrum is that of independent particles, without local fields or spin–orbit coupling. The free electrons' damping isn't calculated, but taken as 0.1 eV. The transitions between bands are smeared by 0.1 eV, and their lifetimes, which would smooth peaks and dips, are left out.", "A reflectance is a flat surface's at normal incidence, and the colour is that of its mirror reflection in daylight. They and ε are means over polarisations. The film is free-standing and has that mean ε, and the sunlight is AM1.5G. The sphere is far smaller than the wavelength, and a value for a range is a mean over photon energy.", "These are the figures of the magnetic order that is given, and can change much with that order. The plasma energy and colour can be far off if the moments are false.", "The lowest plasmon is taken as the first energy at which ε₁ rises through zero with an ε₂ under 2, or under 5 if that zero is sharp. The strongest peak of energy loss can lie far higher. Over 8 eV ε₁ often grazes zero, so the plasmon can be many eV wide, and another zero could have counted. Its energy hasn't been tested against measurement.", "The remaining notes are on the crystal's structure and ground state.", "r²SCAN puts the magnetic metals Cr, Fe and Co too low in energy beside many of their compounds, so one that has been made can seem unstable, most of all where that element is among its competing phases.", "r²SCAN can give a metal moments that are too large, or that the real one lacks, and can choose the wrong order."], "values": {"unscreened_plasma_energy_of_free_electrons_eV": 5.1, "least_unscreened_plasma_energy_over_polarisations_eV": 4.04, "polarisation_of_plasmon_and_onset": "across c", "lowest_plasmon_eV": 17.37, "interband_onset_eV": null, "reflectance_percent": {"450 nm": 50, "550 nm": 56, "633 nm": 59, "650 nm": 60}, "permittivity_at_633_nm": {"ε1": -5.4, "ε2": 20}, "interband_ε2": {"0.5 eV": 35, "0.75 eV": 49, "1 eV": 45, "1.25 eV": 33, "1.5 eV": 27, "2 eV": 19, "3 eV": 13, "5 eV": 11}, "plasmonic_quality_−ε1/ε2_at_633_nm": 0.27, "colour_CIELAB": {"L*": 80, "a*": 0, "b*": 6, "C*": 6}, "sunlight_absorbed_by_an_opaque_piece_percent": 38, "daylight_through_a_10_nm_film_percent": 24, "width_of_hyperbolic_range_eV": 0.0, "absorption_of_a_small_sphere_in_water_um2_per_um3": {"400 to 700 nm": 17, "700 to 1350 nm": 4.5}, "mean_interband_ε2_from_800_to_2500_nm": 39}, "structure": {"cell": {"a": 3.69, "c": 3.943}, "sites": [["Fe", "2e", 0, 0.5, 0.5], ["Pt", "1a", 0, 0, 0], ["Ga", "1c", 0.5, 0.5, 0]], "relaxed_in": "r²SCAN", "starting_structure": "a calculated one from the Alexandria database"}, "ground_state": {"method": "r²SCAN", "program": "dft", "energy_above_hull_meV_per_atom": 42, "magnetic_order": "ferromagnetic"}, "notes_on_the_results": {"notes": ["The free electrons' plasma energy is 5.10 eV (5.6 across c and 4.0 along c). The plasmon is given for light polarised across c, where the crystal conducts best. That polarisation's ε₁ first rises through zero at 4.21 eV, but with an ε₂ of 8.6 that is too damped to count as a plasmon. The lowest zero that is sharp, or has little loss, is the plasmon at 17.37 eV.", "Up to 8 eV, the mean ε₂ of the transitions between bands has local peaks of 53 at 0.8 eV and 11 at 4.9 eV. For light polarised across c, the ε₂ of the transitions between bands is already over 1 at 0.3 eV, the lowest energy that is looked at, so no onset is given. A clear window, in which it stays under 1 just above the plasmon, is looked for only where the plasmon lies under 5 eV.", "At 633 nm, depending on the polarisation, it reflects 59% across c and 61% along c, a contrast of 2 points.", "Between 0.5 and 5 eV, a small sphere of it in water absorbs with its most prominent peak at 4.01 eV, where its cross-section for each volume is 47 μm² per μm³ and ε is 0.26 + 6.8i for the polarisation that absorbs most. The sphere's plasmon needs ε₁ near −3.5 and a small ε₂.", "From 4.91 eV to 5.73 eV, ε₁ is negative for one polarisation and positive for another, and that is the widest of several such stretches. But to count as hyperbolic it has to be larger in size than ε₂ in both, and no such range is 0.05 eV wide. Within that stretch it comes nearest at 5.36 eV, where ε is −1.9 + 8.6i across c and 1.7 + 7.4i along c."]}, "run_times": {"this_property": ["r²SCAN single point with independent-particle optics (4 atoms, 3,888 k-points, 972-point k-mesh for the optics, 69 bands, k·p interpolation between the k-points, spin-polarised): 55 s on 4 vCPUs (AMD EPYC)."]}}